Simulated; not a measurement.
{"formula": "La4NiRh2", "space_group": "Fdd2", "property": "electric field gradients and quadrupole couplings", "method": {"name": "r²SCAN", "program": "our DFT code", "known_error": "In our tests on 74 crystals, 83 quadrupole couplings of various elements lay typically 10% from the measured ones, and within 25% four times in five, though small ones can be far off."}, "notes": ["The gradients are for atoms at rest. Vzz is the tensor's principal value of largest size. A coupling is the size of eQVzz/h, for the isotope's tabulated quadrupole moment Q (Stone, IAEA, INDC(NDS)-0833, 2021). A site's number counts its element's sites in the structure's order.", "The gradient at Ni is less sure than the known error says. In our repeats of gradients over 0.3 × 10²¹ V/m² that passed our other checks, our DFT code's and VASP's sizes differed by over a quarter at 17 of 48 sites of Ni and 12 of 44 of Ir, against 4% of all others."], "caution": "Some of these results are doubtful; see the notes after them.", "values": {"sites": {"La1": {"Vzz_1e21_V_per_m2": 7.44, "asymmetry": 0.17, "Vzz_axis": "at 50° to its shortest bond (to Rh)", "isotope": "139La", "quadrupole_coupling_size_MHz": 37.1, "highest_NQR_line_MHz": 7.92}, "La2": {"Vzz_1e21_V_per_m2": 6.71, "asymmetry": 0.31, "Vzz_axis": "at 58° to its shortest bond (to Rh)", "isotope": "139La", "quadrupole_coupling_size_MHz": 33.4, "highest_NQR_line_MHz": 7.09}, "Ni": {"Vzz_1e21_V_per_m2": -2.59, "asymmetry": 0.69, "isotope": "61Ni", "quadrupole_coupling_size_MHz": 10.1, "highest_NQR_line_MHz": 5.46}, "Rh": {"Vzz_1e21_V_per_m2": -5.63, "asymmetry": 0.5}}}, "structure": {"cell": {"a": 12.911, "b": 14.489, "c": 8.451}, "sites": [["La", "16b", 0.1194, 0.1657, 0], ["La", "16b", 0.122, 0.1677, 0.4926], ["Ni", "8a", 0, 0, 1.0013], ["Rh", "16b", -0.0021, 0.2513, 0.7471]], "relaxed_in": "r²SCAN", "starting_structure": "a calculated one from the Alexandria database"}, "ground_state": {"method": "r²SCAN", "program": "our DFT code", "energy_above_hull_meV_per_atom": 53, "magnetic_order": "none"}, "notes_on_the_results": {"notes": ["At Ni and Rh, a coarser mesh of k-points may change the gradient by up to a quarter, or by 0.04 × 10²¹ V/m² where it is small."]}, "run_times": {"this_property": ["Our DFT code, r²SCAN single point with electric field gradients, 2 runs (14 atoms): 34 s (240 k-points) and 49 s (500 k-points) on 16 vCPUs (Intel Xeon)."]}}